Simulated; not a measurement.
{"material": "amorphous Pb₂₄Ti₁₇Te₅₉ oxide", "family": "optical oxide films and glasses", "design": {"base": "Te", "second": "Ti", "second_percent": 17, "third": "Pb", "third_percent": 24, "fourth": null, "fourth_percent": 0}, "nominal_atomic_percent": {"O": 63.77, "Pb": 8.7, "Te": 21.38, "Ti": 6.16}, "method": "One cell of this glass, which learned potentials quenched from the melt and DFT then relaxed. One cell's values scatter about the glass's. Springs kept the hot anions from pairing. So fast a quench leaves more disorder than a real glass has, and the composition may really crystallise or unmix. VASP then calculated the cells in r²SCAN+rVV10 at one k-point, without spin. A cell counts as relaxed if no force is over 0.15 eV/Å. A learned potential proposes how the ions follow a strain or a field, and directions in which it slides are pinned. That can leave one cell's modulus a fifth too high. The moduli are Voigt's averages, an upper bound. Neighbours are counted within 1.32 times the cation's usual distance to its three nearest anions, and their means are over the cations. The mean bond length averages each kind of bond's median. The formation energy is from the elements' crystals and molecules, whose runs had their own cutoff and k-meshes, with no correction. The electrons' responses are plain r²SCAN's. The spectrum is of independent electrons on a finer mesh, with the empty bands raised by HSE06's shift. Tauc's line is fitted where α is 30,000 to 200,000 per cm, and no gap is given where it ends well below the cells' lowest transitions. The index is at 633 nm, from ε∞ in a finite field, with that spectrum's dispersion.", "check_against_measurements": {"summary": "Against measurements on dense films and bulk glasses of oxides and oxynitrides, this method's mean error, and its root-mean-square error in a change, were: density 1% low and 5% (45 cases); Young's modulus 18% low and 21% (29 cases); index 1% high and 3% (34 cases); dielectric constant κ 3% low and 37% (76 cases); Tauc gap 13% low and 23% (31 cases, and 1 with no value). Over amorphous materials of all sorts, they were 1% high and 2% for 50 bond lengths, and 1% high and 13% for 53 coordination numbers. No formation energy or thermal conductivity was compared.", "properties": {"density": {"bar": "met", "least_change_taken_as_resolved": "12%"}, "Young's modulus": {"bar": "missed, with an error in a change of 21% (23% among films), against a bar of 11% and 64% for predicting no change", "least_change_taken_as_resolved": "26%"}, "refractive index": {"bar": "missed, with an error in a change of 4.1% among films, against a bar of 3.5% and 19% for predicting no change", "least_change_taken_as_resolved": "7%"}, "dielectric constant κ": {"bar": "missed, with an error in a change of 37% (45% among films), against a bar of 15% and 90% for predicting no change", "least_change_taken_as_resolved": "57%"}, "Tauc gap": {"bar": "missed, with an error in a change of 23%, against a bar of 9% and 39% for predicting no change", "least_change_taken_as_resolved": "26%"}, "mean bond length": {"bar": "missed, with an error in a change of 2.7% among films, against a bar of 2% and 22% for predicting no change", "least_change_taken_as_resolved": "4%"}, "mean coordination number": {"bar": "missed, with an error in a change of 13% (15% among films), against a bar of 10% and 69% for predicting no change", "least_change_taken_as_resolved": "17%"}}}, "atoms_in_the_cell": {"O": 62, "Pb": 8, "Te": 21, "Ti": 6}, "density_g_per_cm3": 5.817, "youngs_modulus_gpa": 38.427, "mean_coordination": 4.657, "mean_bond_length_angstrom": 2.103, "formation_energy_ev_per_atom": -1.552, "bulk_modulus_gpa": 29.485, "shear_modulus_gpa": 14.978, "failures": [], "structure_from_the_learned_potential": {"cubic_cell_side_angstrom": 11.574, "positions_angstrom": {"O": [[5.758, 7.662, 0.149], [9.167, 3.031, 4.12], [2.5, 6.017, 9.233], [1.561, 5.303, 3.324], [2.971, 2.607, 10.14], [8.889, 0.805, 5.812], [7.777, 6.996, 2.087], [6.482, 3.111, 4.731], [5.601, 2.534, 7.026], [0.178, 7.518, 9.013], [2.275, 0.576, 4.524], [1.124, 7.918, 4.33], [1.541, 0.764, 7.464], [10.414, 3.255, 10.625], [10.982, 10.919, 4.82], [11.384, 1.792, 5.064], [9.368, 5.709, 4.453], [5.434, 2.865, 0.322], [8.034, 4.079, 0.078], [0.803, 3.823, 8.979], [4.209, 4.235, 8.595], [5.511, 1.879, 9.514], [1.307, 3.336, 0.38], [2.322, 7.329, 6.767], [3.256, 11.444, 9.841], [3.515, 0.627, 1.122], [7.805, 7.642, 6.673], [6.475, 9.634, 1.998], [6.478, 5.289, 6.808], [0.309, 5.863, 5.834], [3.734, 10.481, 7.32], [4.52, 2.324, 2.802], [4.696, 9.676, 4.146], [0.094, 0.801, 2.373], [9.206, 10.314, 10.518], [6.111, 0.319, 3.499], [8.243, 11.299, 8.111], [5.324, 10.419, 11.105], [1.284, 6.214, 11.518], [6.628, 10.593, 6.012], [7.58, 3.58, 8.8], [1.231, 11.434, 11.57], [5.913, 5.376, 1.512], [7.975, 1.695, 10.932], [5.949, 4.953, 10.433], [9.874, 4.253, 6.829], [6.757, 8.69, 9.175], [9.151, 7.626, 10.544], [7.367, 2.262, 2.203], [6.858, 8.116, 4.288], [8.377, 10.35, 4.126], [3.564, 7.088, 4.358], [1.248, 9.904, 2.275], [1.224, 10.084, 6.4], [9.527, 8.516, 8.227], [11.225, 7.429, 2.07], [2.894, 4.865, 6.165], [11.051, 10.534, 8.78], [6.153, 5.762, 4.197], [5.057, 7.973, 6.386], [10.408, 0.812, 0.003], [0.247, 8.825, 11.153]], "Pb": [[5.789, 10.783, 8.476], [0.034, 5.107, 1.494], [9.326, 7.843, 3.596], [3.7, 4.51, 11.363], [2.07, 2.05, 2.686], [11.492, 8.153, 6.54], [10.501, 4.968, 8.916], [4.748, 1.345, 4.964]], "Te": [[7.236, 3.525, 6.881], [7.106, 5.896, 0.087], [6.731, 9.297, 0.111], [3.564, 5.96, 7.612], [0.97, 2.482, 10.281], [1.616, 7.569, 10.262], [9.952, 0.875, 4.147], [5.642, 1.399, 1.592], [1.391, 8.015, 2.461], [7.56, 3.8, 3.38], [11.386, 10.952, 1.178], [10.656, 4.488, 5.138], [3.568, 8.758, 5.394], [2.022, 10.605, 8.13], [8.512, 10.501, 6.166], [9.367, 2.462, 0.432], [9.683, 0.158, 9.339], [4.036, 2.373, 8.425], [3.145, 10.738, 0.006], [8.037, 7.423, 8.642], [5.946, 7.035, 2.781]], "Ti": [[6.488, 10.179, 3.818], [6.42, 6.905, 5.768], [2.007, 6.049, 4.898], [0.933, 0.287, 5.601], [10.355, 8.831, 9.975], [6.7, 3.096, 10.39]]}}, "structure_relaxed_by_dft": {"cubic_cell_side_angstrom": 11.704, "positions_angstrom": {"O": [[5.881, 7.748, 0.124], [9.318, 3.022, 4.137], [2.475, 6.161, 9.344], [1.535, 5.371, 3.425], [2.988, 2.631, 10.246], [9.001, 0.776, 5.837], [7.897, 7.023, 2.157], [6.623, 3.077, 4.788], [5.615, 2.7, 7.123], [0.117, 7.538, 9.158], [2.338, 0.671, 4.594], [1.098, 8.022, 4.392], [1.611, 0.768, 7.549], [10.55, 3.31, 10.782], [11.16, 11.078, 4.927], [11.532, 1.822, 5.147], [9.378, 5.724, 4.61], [5.541, 2.878, 0.344], [8.131, 4.122, 0.094], [0.834, 3.883, 9.134], [4.166, 4.331, 8.753], [5.544, 1.992, 9.622], [1.342, 3.403, 0.37], [2.336, 7.502, 6.884], [3.246, 11.575, 9.949], [3.562, 0.637, 1.067], [7.861, 7.756, 6.731], [6.615, 9.694, 1.991], [6.588, 5.357, 6.884], [0.227, 6.004, 5.883], [3.846, 10.652, 7.4], [4.62, 2.288, 2.832], [4.8, 9.671, 4.155], [0.143, 0.817, 2.376], [9.354, 10.45, 10.576], [6.173, 0.225, 3.503], [8.397, 11.448, 8.183], [5.316, 10.491, 11.265], [1.307, 6.336, 11.686], [6.712, 10.748, 6.126], [7.626, 3.66, 8.91], [1.222, 11.536, 0.004], [6.023, 5.423, 1.527], [8.091, 1.762, 11.017], [6.051, 4.986, 10.587], [9.99, 4.312, 6.952], [6.823, 8.831, 9.196], [9.141, 7.749, 10.63], [7.442, 2.214, 2.25], [6.951, 8.156, 4.323], [8.448, 10.399, 4.212], [3.52, 7.184, 4.397], [1.134, 10.002, 2.335], [1.357, 10.242, 6.419], [9.606, 8.53, 8.307], [11.327, 7.471, 2.152], [2.813, 5.017, 6.306], [11.17, 10.549, 8.774], [6.227, 5.799, 4.243], [5.099, 7.957, 6.391], [10.51, 0.842, 0.016], [0.148, 8.867, 11.277]], "Pb": [[5.914, 10.933, 8.536], [0.054, 5.173, 1.497], [9.416, 7.866, 3.713], [3.711, 4.625, 11.332], [2.163, 2.026, 2.642], [11.667, 8.335, 6.651], [10.649, 5.031, 9.054], [4.907, 1.331, 5.013]], "Te": [[7.295, 3.591, 7.015], [7.216, 5.907, 0.109], [6.766, 9.41, 0.09], [3.509, 6.107, 7.724], [1.001, 2.533, 10.42], [1.54, 7.694, 10.41], [10.139, 0.883, 4.237], [5.718, 1.412, 1.583], [1.336, 8.136, 2.523], [7.689, 3.731, 3.423], [11.495, 11.126, 1.182], [10.736, 4.581, 5.262], [3.664, 8.82, 5.417], [2.127, 10.736, 8.164], [8.59, 10.618, 6.204], [9.489, 2.475, 0.406], [9.877, 0.093, 9.355], [4.08, 2.474, 8.533], [3.157, 10.87, 11.682], [8.06, 7.522, 8.692], [6.074, 7.048, 2.812]], "Ti": [[6.58, 10.231, 3.799], [6.523, 6.946, 5.805], [1.951, 6.157, 4.961], [1.011, 0.328, 5.678], [10.394, 8.884, 10.066], [6.787, 3.131, 10.526]]}}, "run_times": ["melt and quench on the learned potential PET-MAD-S 1.6 (with VASP's single points, to correct its pressure), 6 runs (97 to 99 atoms): 7,857 to 9,052 s each on 4 vCPUs (AMD EPYC).", "r²SCAN+rVV10 relaxation in VASP, 6 runs (97 to 99 atoms): 992 to 3,410 s each on 16 vCPUs (AMD EPYC).", "r²SCAN response to a field in VASP, 4 runs (97 to 99 atoms): 2,612 to 8,328 s each on 16 vCPUs (AMD EPYC).", "r²SCAN response to a field in VASP (again, by damped steps, as the Born charges had missed their sum rule), with no result, 2 runs: 6,866 to 9,809 s each on 16 vCPUs (AMD EPYC).", "r²SCAN+rVV10 force constants in VASP, 4 runs (97 to 99 atoms): 951 to 1,608 s each on 16 vCPUs (AMD EPYC).", "r²SCAN+rVV10 elastic constants in VASP, 6 runs (97 to 99 atoms): 1,485 to 1,960 s each on 16 vCPUs (AMD EPYC).", "HSE06 levels in VASP, 4 runs (97 to 99 atoms): 236 to 308 s each on 16 vCPUs (AMD EPYC).", "r²SCAN optical spectrum in VASP, 4 runs (97 to 99 atoms): 1,083 to 1,702 s each on 16 vCPUs (AMD EPYC).", "r²SCAN response to a field in VASP (again, by damped steps, as the Born charges had missed their sum rule), 2 runs (97 atoms): 4,403 to 4,549 s each on 16 vCPUs (AMD EPYC)."]}